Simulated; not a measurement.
{"formula": "Co4B3", "space_group": "C2/c", "property": "magnetic ground state among collinear orders", "method": {"name": "r²SCAN", "program": "dft", "known_error": "On metals of V to Ni other than oxides and halides in our tests, it told rightly whether a magnet has a net moment or is an antiferromagnet in 82 of 96, made strong magnets' net moments 14% too large on average, and gave moments to 13 of 22 that have no magnetic order. Its competing phases and elements may have used any of our builds. Put on one zero, their energies agreed within 0.13 meV per atom in nine of ten, but about one magnetic run in fifty ended in another state."}, "notes": ["The moments are spins alone, and a site's is that within a sphere whose radius is about 0.4 of its atom's shortest bond.", "A label such as Co1 counts that element's sites, in the structure's order.", "r²SCAN puts the magnetic metals Cr, Fe and Co too low in energy beside many of their compounds, so one that has been made can seem unstable, most of all where that element is among its competing phases.", "Plain r²SCAN's moments in the antiferromagnetic metals that we tested were about right where the measured ones are large, but 1 to 2 μB too high where those are about 2 μB or less. Plain r²SCAN also gives moments, small or large, to many metals that have no magnetic order."], "caution": "Some of these results are doubtful; see the notes after them.", "structure": {"cell": {"a": 6.267, "b": 4.954, "c": 7.533, "beta": 99.57}, "sites": [["Co", "8f", 0.0481, 0.2449, 0.4807], ["Co", "8f", 0.2082, 0.4203, 0.7839], ["B", "4e", 0, 0.918, 0.25], ["B", "8f", 0.2375, 0.0831, 0.9442]], "relaxed_in": "r²SCAN", "starting_structure": "a calculated one from the Open Quantum Materials Database"}, "values": {"magnetic_order": "antiferromagnetic", "kind_of_order_is_decided_in_this_method": true, "net_moment_μB_per_formula_unit": 0.0, "site_moments_μB": {"Co1": [1.26, -1.26], "Co2": [0.57, -0.57]}, "list_of_orders": [{"order": "the ground state's order (spins opposed in half of the Co1–Co2 pairs at 2.50 Å, all of the Co1–Co1 pairs at 2.54 Å, none of the Co1–Co2 pairs at 2.54 Å, none of the Co1–Co1 pairs at 2.57 Å and all at 2.60 Å)", "energy_meV_per_magnetic_atom": -2.9}, {"order": "parallel spins", "energy_meV_per_magnetic_atom": 0}, {"order": "spins opposed in none of the Co1–Co2 pairs at 2.50 Å, all of the Co1–Co1 pairs at 2.54 Å, all of the Co1–Co2 pairs at 2.54 Å, none of the Co1–Co1 pairs at 2.57 Å and all at 2.60 Å", "energy_meV_per_magnetic_atom": 9.1}, {"order": "spins opposed in all of the Co1–Co2 pairs at 2.50 Å, all of the Co1–Co1 pairs at 2.54 Å, all of the Co1–Co2 pairs at 2.54 Å, all of the Co1–Co1 pairs at 2.57 Å and all at 2.60 Å", "energy_meV_per_magnetic_atom": 35}]}, "ground_state": {"method": "r²SCAN", "program": "dft", "energy_above_hull_meV_per_atom": 76}, "notes_on_the_results": {"notes": ["By their coarse meshes of k-points, the list's energies can be several meV off.", "Spins are parallel out to 2.50 Å, and opposed in all of the Co1–Co2 pairs at 2.52 Å and in all of the Co1–Co1 pairs at 2.53 Å.", "This is the lowest state found from 18 collinear starts. The list's distances and energies, per Co, are from rougher runs with fewer k-points, on the structure relaxed from parallel spins. With the two compared states relaxed and with the full k-points, this state lies 13.2 meV per Co below parallel spins. The list leaves out further states, from +12.6 up.", "This order ends lower than in the list, after a relaxation that shifts atoms by up to 0.06 Å."]}}